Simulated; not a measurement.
{"formula": "MnPt2Cu", "space_group": "P4/mmm", "property": "altermagnetism and spin splitting", "method": {"name": "r²SCAN", "program": "dft", "known_error": "Its classing of a given order agreed with a second analysis for all 137 antiferromagnets in our tests, so it is as sure as the calculated order and structure."}, "notes": ["The values leave out spin–orbit coupling.", "The remaining notes are on the crystal's structure and ground state.", "r²SCAN can give a metal moments that are too large, or that the real one lacks, and can choose the wrong order."], "caution": "The crystal's structure or ground state is in some doubt; see the notes after the results.", "structure": {"cell": {"a": 3.932, "c": 3.646}, "sites": [["Mn", "1a", 0, 0, 0], ["Pt", "2e", 0, 0.5, 0.5], ["Cu", "1c", 0.5, 0.5, 0]], "relaxed_in": "r²SCAN", "starting_structure": "a calculated one from the Open Quantum Materials Database"}, "values": {"is_altermagnet": false, "largest_spin_moment_within_a_sphere_μB": 4.03}, "ground_state": {"method": "r²SCAN", "program": "dft", "energy_above_hull_meV_per_atom": 0, "magnetic_order": "antiferromagnetic"}, "notes_on_the_results": {"notes": ["In the calculated order, spins are parallel out to 3.65 Å, and opposed in half of the Mn–Mn pairs at 3.93 Å and in half at 5.36 Å. The real crystal's pattern can be another.", "It isn't an altermagnet, since a translation takes one spin's atoms to the other's, which makes the two spins' bands the same at every k-point. None of the orders that were searched is one.", "The remaining notes are on the crystal's structure and ground state.", "Learned potentials relaxed some other structures of this formula and put them higher, and DFT didn't calculate them, so one may still be lower."]}}